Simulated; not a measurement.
{"formula": "LiMnScF6", "space_group": "P-31c", "property": "refractive index and optical absorption", "method": {"name": "r²SCAN+U by independent particles, moved to HSE06's gap, without excitons, local fields, phonons or spin–orbit coupling", "program": "dft", "known_error": "We have no test on magnets, and in our tests on 54 other crystals with direct gaps over 1.2 eV, it missed the refractive index measured below the gap by 3% on average."}, "notes": ["In a magnet one shift for all transitions is crude, and those within an ion's own shell, which colour many such crystals, are missing.", "The onsets share the error of HSE06's gap. We have no test on such salts of divalent manganese, and in our tests on ten ionic halides without moments, to which it gave 4 to 6 eV, HSE06 was 1.1 to 2.6 eV narrower than the measured band gap.", "The remaining notes are on the crystal's structure and ground state.", "In our tests on five chlorides and bromides, the gap in r²SCAN with a U was up to 1.5 eV too narrow. We have tested no fluoride, whose gap may be several eV too narrow.", "r²SCAN+U can choose the wrong magnetic order, or give one to a crystal that really has none."], "caution": "The crystal's structure or ground state is in some doubt; see the notes after the results.", "structure": {"cell": {"a": 5.153, "c": 9.265}, "sites": [["Li", "2c", "1/3", "2/3", 0.25], ["Mn", "2b", 0, 0, 0], ["Sc", "2d", "2/3", "1/3", 0.25], ["F", "12i", 0.0005, 0.3404, 0.6325]], "relaxed_in": "r²SCAN+U (U = 1.7 eV on Mn)", "starting_structure": "a calculated one from the Alexandria database"}, "values": {"refractive_index_at_long_wavelengths": 1.49, "electronic_permittivity": 2.23, "refractive_index_at_589_nm": 1.5, "refractive_index_at_589_nm_by_polarisation": {"across c": 1.51, "along c": 1.49}, "birefringence_at_long_wavelengths": 0.018, "birefringence_at_589_nm": 0.019, "abbe_number": 75, "onset_of_direct_absorption_at_1_per_μm_eV": 6.47, "onset_above_band_gap_eV": 0.02, "onset_of_direct_absorption_at_10_per_μm_eV": 6.55, "direct_absorption_at_589_nm_per_μm": 0, "efficiency_of_an_ideal_solar_cell_0.5_μm_thick_by_direct_absorption_percent": 0.0}, "ground_state": {"method": "r²SCAN+U", "program": "dft", "energy_above_hull_meV_per_atom": 13, "magnetic_order": "antiferromagnetic", "kind_of_order_is_decided_in_this_method": false}, "notes_on_the_results": {"notes": ["Every transition is moved up by 1.48 eV, which makes the least direct gap 6.46 eV, as in HSE06. That is also its band gap, to within 0.02 eV.", "The transition across r²SCAN+U's least direct gap, at M, is forbidden or nearly so: its Kane energy 2|p|²/m is under 0.01 eV. No transition at that point up to 3.0 eV higher has a mean Kane energy of 1 eV. But absorption is strong just above that gap, so the transition across the least direct gap doesn't describe the edge.", "The polarisations' onsets lie close together: their spread, from where one reaches 1 per μm to where all do, is 0.03 eV.", "Up to 13 eV, the mean ε₂, smoothed by 0.1 eV, has peaks of 0.86 at 6.6 eV, 0.41 at 7.8 eV, 2.0 at 10.1 eV and 3.0 at 12.2 eV.", "The remaining notes are on the crystal's structure and ground state.", "The magnetic order is undecided, since the lowest states are too close to rank with confidence.", "The gap depends on the order: in r²SCAN+U and on the same k-points, another state, with a net moment of 5.0 μB per formula unit, has a gap that is 0.12 eV narrower."]}, "run_times": {"this_property": ["HSE06 single point (18 atoms, 32 k-points, spin-polarised): 18 s on 16 vCPUs (Intel Xeon).", "r²SCAN+U single point with independent-particle optics (18 atoms, 196 k-points, 140 bands, k·p interpolation between the k-points, spin-polarised): 22 s on 16 vCPUs (AMD EPYC).", "r²SCAN+U single point with independent-particle optics (18 atoms, 196 k-points, 1 k-point for the optics, 52 empty bands, spin-polarised): 23 s on 16 vCPUs (Intel Xeon).", "Together these used 17 vCPU-minutes."]}}